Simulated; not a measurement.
{"formula": "AgSbSe2", "space_group": "R-3m", "property": "optical response and colour of a metal", "method": {"name": "r²SCAN", "program": "dft", "known_error": "In our tests on 21 metals, its reflectance near 633 nm missed the measured one by 4 percentage points in the median, but by 19 to 28 in copper, TiN and AuAl₂, and in an earlier test by 38 in VN."}, "notes": ["The spectrum is that of independent particles, without local fields or spin–orbit coupling. The free electrons' damping isn't calculated, but taken as 0.1 eV. The transitions between bands are smeared by 0.1 eV, and their lifetimes, which would smooth peaks and dips, are left out.", "A reflectance is a flat surface's at normal incidence, and the colour is that of its mirror reflection in daylight. They and ε are means over polarisations. The film is free-standing and has that mean ε, and the sunlight is AM1.5G. The sphere is far smaller than the wavelength, and a value for a range is a mean over photon energy.", "r²SCAN puts the filled d bands of Ag too high, so any transitions from them begin too low, in a true metal by some tenths of an eV.", "The remaining notes are on the crystal's structure and ground state.", "r²SCAN puts Cu's and Ag's filled d levels too high, so such a compound's gap is typically 0.6 to 1.1 eV too narrow, and can close."], "caution": "Some of these results are doubtful; see the notes after them.", "values": {"unscreened_plasma_energy_of_free_electrons_eV": null, "polarisation_of_plasmon_and_onset": "none, as they are those of the mean ε", "lowest_plasmon_eV": null, "interband_onset_eV": 0.77, "reflectance_percent": {"450 nm": 66, "550 nm": 60, "633 nm": 62, "650 nm": 63}, "permittivity_at_633_nm": {"ε1": 21, "ε2": 44}, "interband_ε2": {"0.5 eV": 0.0, "0.75 eV": 0.82, "1 eV": 1.9, "1.25 eV": 14, "1.5 eV": 11, "2 eV": 42, "3 eV": 29, "5 eV": 3.1}, "colour_CIELAB": {"L*": 82, "a*": 2, "b*": -4, "C*": 5}, "sunlight_absorbed_by_an_opaque_piece_percent": 43, "daylight_through_a_10_nm_film_percent": 10, "width_of_hyperbolic_range_eV": 0.0, "absorption_of_a_small_sphere_in_water_um2_per_um3": {"400 to 700 nm": 6.3, "700 to 1350 nm": 0.87}, "mean_interband_ε2_from_800_to_2500_nm": 5.8}, "structure": {"cell": {"a": 4.098, "c": 19.677}, "sites": [["Ag", "3a", 0, 0, 0], ["Sb", "3b", 0, 0, 0.5], ["Se", "6c", 0, 0, 0.2517]], "relaxed_in": "r²SCAN", "starting_structure": "a calculated one from the Materials Project"}, "ground_state": {"method": "r²SCAN", "program": "dft", "energy_above_hull_meV_per_atom": 31, "magnetic_order": "none"}, "notes_on_the_results": {"notes": ["In this method it is a semimetal, whose few free carriers depend on how the Fermi level is smeared. Their plasma energy comes out about 0.1 eV, which is too rough to count as a value, and the plasmon gets none either.", "Up to 8 eV, the mean ε₂ of the transitions between bands has local peaks of 46 at 1.9 eV and 3.5 at 6.0 eV. It first reaches 1 at 0.77 eV.", "At 633 nm, depending on the polarisation, it reflects 63% across c and 61% along c, a contrast of 2 points.", "The absorption of a small sphere of it in water has no strong, clear peak between 0.5 and 5 eV, but rises to 165 μm² per μm³ by 5 eV. The sphere's plasmon needs ε₁ near −3.5 and a small ε₂.", "From 6.96 eV to 7.35 eV, ε₁ is negative for one polarisation and positive for another, and that is the widest of several such stretches. But to count as hyperbolic it has to be larger in size than ε₂ in both, and no such range is 0.05 eV wide. Within that stretch it comes nearest at 7.14 eV, where ε is −0.76 + 2.0i across c and 0.77 + 1.9i along c.", "The remaining notes are on the crystal's structure and ground state.", "The crystal lies 31 meV per atom above another structure of this formula, one built by analogy in space group C2/c."]}, "run_times": {"this_property": ["r²SCAN single point with independent-particle optics (4 atoms, 784 k-points, 62 bands, k·p interpolation between the k-points): 29 s on 4 vCPUs (AMD EPYC)."]}}